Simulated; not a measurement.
{"formula": "Sc2Ni3Ga5", "space_group": "Cmc2_1", "property": "electric field gradients and quadrupole couplings", "method": {"name": "r²SCAN", "program": "our DFT code", "known_error": "In our tests on 74 crystals, 83 quadrupole couplings of various elements lay typically 10% from the measured ones, and within 25% four times in five, though small ones can be far off."}, "notes": ["The gradients are for atoms at rest. Vzz is the tensor's principal value of largest size. A coupling is the size of eQVzz/h, for the isotope's tabulated quadrupole moment Q (Stone, IAEA, INDC(NDS)-0833, 2021). A site's number counts its element's sites in the structure's order."], "caution": "Some of these results are doubtful; see the notes after them.", "values": {"sites": {"Sc1": {"Vzz_1e21_V_per_m2": -2.15, "asymmetry": 0.39, "isotope": "45Sc", "quadrupole_coupling_size_MHz": 11.4, "highest_NQR_line_MHz": 2.41}, "Sc2": {"Vzz_1e21_V_per_m2": 2.16, "asymmetry": 0.58, "isotope": "45Sc", "quadrupole_coupling_size_MHz": 11.5, "highest_NQR_line_MHz": 2.37}, "Ni1": {"Vzz_1e21_V_per_m2": 3.78, "asymmetry": 0.09, "isotope": "61Ni", "quadrupole_coupling_size_MHz": 14.8, "highest_NQR_line_MHz": 7.42}, "Ni2": {"Vzz_1e21_V_per_m2": 0.98, "asymmetry": 0.79, "isotope": "61Ni", "quadrupole_coupling_size_MHz": 3.85, "highest_NQR_line_MHz": 2.12}, "Ni3": {"Vzz_1e21_V_per_m2": 3.59, "asymmetry": 0.11, "isotope": "61Ni", "quadrupole_coupling_size_MHz": 14.0, "highest_NQR_line_MHz": 7.04}, "Ga1": {"Vzz_1e21_V_per_m2": 9.54, "asymmetry": 0.24, "Vzz_axis": "at 85° to its shortest bond (to Ni)", "isotope": "69Ga", "quadrupole_coupling_size_MHz": 39.4, "highest_NQR_line_MHz": 19.9}, "Ga2": {"Vzz_1e21_V_per_m2": -3.43, "asymmetry": 0.49, "Vzz_axis": "at 39° to its shortest bond (to Ni)", "isotope": "69Ga", "quadrupole_coupling_size_MHz": 14.2, "highest_NQR_line_MHz": 7.36}, "Ga3": {"Vzz_1e21_V_per_m2": 4.47, "asymmetry": 0.1, "Vzz_axis": "at 44° to its shortest bond (to Ni)", "isotope": "69Ga", "quadrupole_coupling_size_MHz": 18.5, "highest_NQR_line_MHz": 9.25}, "Ga4": {"Vzz_1e21_V_per_m2": -6.44, "asymmetry": 0.63, "Vzz_axis": "at 20° to its shortest bond (to Ni)", "isotope": "69Ga", "quadrupole_coupling_size_MHz": 26.6, "highest_NQR_line_MHz": 14.2}, "Ga5": {"Vzz_1e21_V_per_m2": 6.99, "asymmetry": 0.29, "Vzz_axis": "towards a neighbouring Ni", "isotope": "69Ga", "quadrupole_coupling_size_MHz": 28.9, "highest_NQR_line_MHz": 14.7}}}, "structure": {"cell": {"a": 4.046, "b": 23.497, "c": 6.267}, "sites": [["Sc", "4a", 0, 0.0178, 0], ["Sc", "4a", 0, 0.3269, 0.0336], ["Ni", "4a", 0, 0.1059, 0.7348], ["Ni", "4a", 0, 0.2747, 0.5464], ["Ni", "4a", 0, 0.4504, 0.7845], ["Ga", "4a", 0, 0.0999, 0.3452], ["Ga", "4a", 0, 0.2055, 0.8359], ["Ga", "4a", 0, 0.2113, 0.2481], ["Ga", "4a", 0, 0.3766, 0.5033], ["Ga", "4a", 0, 0.4493, 0.1812]], "relaxed_in": "r²SCAN", "starting_structure": "a calculated one from the Alexandria database"}, "ground_state": {"method": "r²SCAN", "program": "our DFT code", "energy_above_hull_meV_per_atom": 50, "magnetic_order": "none"}, "notes_on_the_results": {"notes": ["By Löwdin's projections, Ga1's p orbital along the axis of Vzz holds 0.66 electrons, and the two across it 0.89 each on average; Ga4's p orbital along the axis of Vzz holds 0.84 electrons, and the two across it 0.71 each on average; Ga5's p orbital along the axis of Vzz holds 0.78 electrons, and the two across it 0.94 each on average. These counts move charge from anions to cations, so they compare only between sites with like neighbours, and to about 0.03 electron. In our tests such counts followed large changes of a gradient, but not always those of about 10%.", "The gradient at Ni1, Ni2 and Ni3 is less sure than the known error says. In our repeats of gradients over 0.3 × 10²¹ V/m² that passed our other checks, our DFT code's and VASP's sizes differed by over a quarter at 17 of 48 sites of Ni and 12 of 44 of Ir, against 4% of all others.", "At Sc1, Sc2, Ni1, Ni2 and Ni3, a coarser mesh of k-points may change the gradient by up to a quarter, or by 0.04 × 10²¹ V/m² where it is small."]}, "run_times": {"this_property": ["Our DFT code, r²SCAN single point with electric field gradients, 2 runs (20 atoms): 58 s (336 k-points) and 72 s (640 k-points) on 16 vCPUs.", "Our DFT code, r²SCAN single point (20 atoms, 336 k-points): 89 s on 16 vCPUs (Intel Xeon).", "Together these used 58 vCPU-minutes."]}}